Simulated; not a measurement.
{"formula": "CsCd5Cl11", "space_group": "C2/m", "property": "orbital make-up of the electronic states", "method": {"name": "r²SCAN+rVV10, with Löwdin's projections of the states", "program": "our DFT code", "known_error": "In our tests on 61 crystals, our DFT code and VASP agreed within 0.05 eV on a centre and 1 point on a share nine times in ten, but another choice of orbitals often changes a share by 10 to 60% of itself, and typically moves a centre by 0.1 eV, or by 0.3 for an early metal's d and 0.7 for a metal's p."}, "notes": ["Our DFT code projects the states on free atoms' orbitals, made orthogonal by Löwdin's method, and our own script averages over energy, so counts and shares are approximate.", "A shell's centre is the mean energy of the middle 80% of its filled states, over all its element's atoms, and its marks are the means around their 10% and 90% points. Its count includes its share of the bonds, so a formally empty shell has one too.", "In our tests against measurement (in arXiv:1505.05245 and arXiv:2007.11150), r²SCAN put the d states of Zn and Cd 1.6 to 3.2 eV too high.", "Energies are from the valence-band top, and states are counted down to −17 eV. A shell may have gaps between its marks, so its centre is a mean and needn't be a level. Weight in a distant band can pull a mark far out, and the centre too.", "The shares of the highest filled and the lowest empty state are means over any states that are degenerate with them. Those within 0.3 eV can differ, since a flatter band nearby can outweigh that state.", "The empty d shell of Cs isn't projected on, so the other atoms' shares take in part of that weight.", "These states are calculated without spin–orbit coupling, which would split Cs 5p.", "The remaining notes are on the crystal's structure and ground state.", "The gap of a halide in r²SCAN+rVV10 is typically 25 to 35% too narrow, by our tests."], "caution": "Some of these results are doubtful; see the notes after them.", "values": {"filled_shells": {"Cs 5p": {"electrons_per_atom": 6.0, "centre_eV": -5.96, "lower_mark_eV": -6.0, "upper_mark_eV": -5.7}, "Cd 4d": {"electrons_per_atom": 10.0, "centre_eV": -6.79, "lower_mark_eV": -7.0, "upper_mark_eV": -6.2}, "Cl 3p": {"electrons_per_atom": 5.7, "centre_eV": -1.56, "lower_mark_eV": -3.5, "upper_mark_eV": -0.5}}, "shares_within_0.3_eV_of_the_valence_band_top_percent": {"Cl 3p": 95, "Cd 4d": 4, "the rest": 1}, "shares_within_0.3_eV_of_the_conduction_band_bottom_percent": {"Cl 3p": 19, "Cd 4d": 1, "the rest": 81}, "shares_of_the_highest_filled_state_percent": {"Cl 3p": 95, "Cd 4d": 5}, "shares_of_the_lowest_empty_state_percent": {"Cl 3p": 16, "Cd 4d": 1, "the rest": 83}}, "structure": {"cell": {"a": 9.768, "b": 13.902, "c": 7.482, "beta": 113.28}, "sites": [["Cs", "2a", 0, 0, 0], ["Cd", "2b", 0, 0.5, 0], ["Cd", "8j", 0.2156, 0.1482, 0.6414], ["Cl", "2c", 0, 0, 0.5], ["Cl", "4i", 0.3752, 0, 0.6109], ["Cl", "8j", 0.0766, 0.2164, 0.3144], ["Cl", "8j", 0.1972, 0.372, 0.0043]], "relaxed_in": "r²SCAN+rVV10", "starting_structure": "a calculated one from the Alexandria database"}, "ground_state": {"method": "r²SCAN+rVV10", "program": "our DFT code", "energy_above_hull_meV_per_atom": 66, "magnetic_order": "none"}, "notes_on_the_results": {"notes": ["The highest energy at which Cs 5p holds most of the states is −5.86 eV, and the next band begins 1.85 eV above that.", "The rest of the states lies in shells that aren't named, such as most elements' outer s, or in no orbital, as between the atoms. At the conduction-band bottom it is so large that the named shells are a poor description. Most metals' empty p shells aren't projected on, so their neighbours' counts and shares take in part of that weight."]}, "run_times": {"this_property": ["Our DFT code, r²SCAN+rVV10 single point with density of states (17 atoms, 4×4×4 k-mesh, 8×8×8 k-mesh for the density of states): 96 s on 16 vCPUs (Intel Xeon)."]}}